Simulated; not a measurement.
{"property": "how strain changes a point defect's energies", "host": "zinc-blende ZnTe", "formula": "ZnTe", "defect": "Al on a site of Zn paired with N on a site of Te", "symbol": "Al_Zn–N_Te", "method": "Plane-wave PAW DFT, in a supercell of 256 sites with one k-point away from Γ, Gaussian smearing of 0.01 eV and no symmetry, at 0 K and without vibrations, dispersion or spin–orbit coupling. Each charge starts from its own lowest site, structure and spin, which a search of many sites, rebonded shapes and random moves had found in r²SCAN and HSE06, without strain and with an older build. HSE06 relaxed the atoms to 0.005 eV/Å without strain, and to 0.01 at each strain of the series. DD-r²SCAN and r²SCAN each moved the atoms again, without strain. Each method has its own lattice and elastic constants, and its cutoff's middle is 510 eV in HSE06, 570 eV in DD-r²SCAN and 570 eV in r²SCAN. DD-r²SCAN is a dielectric-dependent global hybrid on r²SCAN, whose 12.7% of exact exchange is the inverse of r²SCAN's optical permittivity. G₀W₀ gives only the slope of the host's gap, on r²SCAN's orbitals and lattice and among 6×6×6 k-points. Each relaxed cell was searched for lower electronic states. A strained one starts from the unstrained structure and magnetic order, so another form may come lower under strain. Dipoles come from the stress less the perfect supercell's, averaged over the defect's own symmetry.", "known_error": "Against measurements, and as a share of their mean size, HSE06 missed the volumes of 12 dopants in Si, Ge, GaAs and diamond by 20% on average, the pressure shifts of 16 levels in Si, Ge, GaAs and InP by 19%, and the traceless dipoles of 6 defects in Si and diamond by 26%, with every clear sign right. Most of those levels' shifts are largely the band's own. No other host was checked, and so no oxide or nitride.", "definitions": "Strain and stress are positive in tension. The conventional cell's a lies along x and its b in the plane of x and y, and tensors are listed as xx, yy, zz, yz, xz and xy. The elastic dipole is minus the formation energy's slope in the strain, with the atoms' chemical potentials fixed. The relaxation volume is that energy's slope in the pressure, where 1 Å³ is 6.24 meV/GPa. It's the crystal's change of volume at a fixed number of sites. An atom's listed neighbours are only its nearest, and may leave out bonds that are over about a tenth longer. Under biaxial strain the crystal is a film on the named plane with a free face, and under uniaxial stress a bar along the named direction with free sides, both by linear elasticity. Slopes are for the printed orientation under each equivalent plane or direction. The series takes at each sign the one that lowers the energy most, as if the defect could turn.", "notes": [], "host_crystal": {"space_group": "F-43m", "a_b_c_Å": {"HSE06": [6.146, 6.146, 6.146], "DD-r²SCAN": [6.111, 6.111, 6.111], "r²SCAN": [6.114, 6.114, 6.114]}, "volume_per_atom_Å3": {"HSE06": 29.02, "DD-r²SCAN": 28.53, "r²SCAN": 28.57}, "bulk_modulus_GPa": {"HSE06": 48, "DD-r²SCAN": 51, "r²SCAN": 50}, "elastic_constants_in_HSE06_GPa": {"C11": 69, "C12": 37, "C44": 32}, "band_gap_eV": {"HSE06": 2.16, "DD-r²SCAN": 2.5, "r²SCAN": 1.8}, "gap_under_pressure_meV_per_GPa": {"HSE06": 109.3, "DD-r²SCAN": 105.5, "r²SCAN": 100.9, "G₀W₀": 112.7}}, "states": [{"charge": 0, "net_spin_μB": 0, "structure_in_HSE06": {"point_group_within_0.04_Å": "3m", "in_words": "One Al has 1 N at 1.86 Å and 3 Te at 2.74 Å, and lies 0.62 Å from a site of Zn, which in the perfect crystal has 4 neighbours at a mean 2.66 Å. One N has 1 Al at 1.86 Å and 3 Zn at 2.05 Å, and lies 0.17 Å from a site of Te, which in the perfect crystal has 4 neighbours at a mean 2.66 Å. The host's other largest moves are Zn by 0.67 Å, Zn by 0.67 Å and Zn by 0.67 Å.", "nearest_atoms_Å": ["Al -0.54 0.54 -0.54", "N 0.54 -0.54 0.54", "Zn -0.56 -1.76 1.76", "Zn 1.76 0.56 1.76", "Zn 1.76 -1.76 -0.56", "Te -2.29 -0.62 -2.29", "Te 0.62 2.29 -2.29", "Te -2.29 2.29 0.62"]}, "Bader_charges_and_volumes_in_HSE06": "Al +2.14 e and 7.7 Å³; N -1.80 e and 19.5 Å³; the perfect host's Te -0.64 e and 41.0 Å³; the perfect host's Zn +0.64 e and 17.0 Å³", "elastic_dipole_eV": {"HSE06": [-15.1, -15.1, -15.1, 0.5, -0.5, 0.5], "DD-r²SCAN": [-15.3, -15.3, -15.3, 0.5, -0.5, 0.5], "r²SCAN": [-14.8, -14.8, -14.8, 0.5, -0.5, 0.5]}, "relaxation_volume_Å3": {"HSE06": -50.8, "DD-r²SCAN": -48.4, "r²SCAN": -47.8}, "slopes_of_the_formation_energy": {"meV_per_%_of_biaxial_strain": {"(0 0 1), (0 1 0), (1 0 0)": {"HSE06": 140, "DD-r²SCAN": 140, "r²SCAN": 136}}, "meV_per_%_of_strain_under_uniaxial_stress": {"[1 1 0], [1 0 -1], [0 1 1]": {"HSE06": 64, "DD-r²SCAN": 64, "r²SCAN": 63}, "[1 -1 0], [0 1 -1], [1 0 1]": {"HSE06": 74, "DD-r²SCAN": 74, "r²SCAN": 72}}}}], "agreement_of_the_methods": "Each of the defect's volumes and slopes has 3 methods. Of the 4 that aren't close to zero, they agree on every sign, and their range is a median 3% of the largest size.", "series_in_HSE06": {"hydrostatic_pressure": {"volume_change_%": [-1.5, 0.0, 1.5], "pressure_GPa": [0.74, 0.0, -0.69], "band_gap_eV": [2.236, 2.157, 2.08], "charge_0": {"change_in_formation_energy_meV": [-231, 0, 222], "mean_distance_from_Al_to_its_1_nearest_N_Å": [1.859, 1.865, 1.87], "mean_distance_from_N_to_its_1_nearest_Al_Å": [1.859, 1.865, 1.87]}}, "biaxial_strain_on_(0 0 1)_unless_another_is_named": {"strain_%": [-2.0, -1.0, 0.0, 1.0, 2.0], "stress_GPa": [-1.42, -0.68, 0.0, 0.64, 1.24], "volume_change_per_unit_strain": 0.93, "band_gap_eV": [2.188, 2.176, 2.157, 2.056, 1.958], "charge_0": {"change_in_formation_energy_meV": [-291, -143, 0, 137, 269], "mean_distance_from_Al_to_its_1_nearest_N_Å": [1.859, 1.861, 1.865, 1.867, 1.87], "mean_distance_from_N_to_its_1_nearest_Al_Å": [1.859, 1.861, 1.865, 1.867, 1.87]}}, "uniaxial_stress_along_[1 1 0]_unless_another_is_named": {"strain_%": [-1.0, 0.0, 1.0], "stress_GPa": [-0.67, 0.0, 0.64], "volume_change_per_unit_strain": 0.46, "band_gap_eV": [2.131, 2.157, 2.107], "charge_0": {"direction": ["[1 -1 0]", null, "[1 1 0]"], "change_in_formation_energy_meV": [-75, 0, 62], "mean_distance_from_Al_to_its_1_nearest_N_Å": [1.862, 1.865, 1.865], "mean_distance_from_N_to_its_1_nearest_Al_Å": [1.862, 1.865, 1.865]}}}, "run_times": ["HSE06 relaxation and search for lower states of the perfect supercell, in the DFT code (256 atoms): 156 s on one H200.", "HSE06 relaxation and search for lower states, in the DFT code (256 atoms): 176 s on one H100.", "HSE06 relaxations and searches for lower states under strain of the perfect supercell, in the DFT code, 4 runs (256 atoms): 285 to 539 s each on one H200.", "HSE06 relaxations and searches for lower states under strain, in the DFT code (256 atoms): 1,333 s on one H100.", "DD-r²SCAN relaxation and search for lower states of the perfect supercell, in the DFT code (256 atoms): 215 s on one H200.", "DD-r²SCAN relaxation and search for lower states, in the DFT code (256 atoms): 244 s on one H100.", "r²SCAN relaxation and search for lower states of the perfect supercell, in the DFT code (256 atoms): 479 s on 32 vCPUs (AMD EPYC).", "r²SCAN relaxation and search for lower states, in the DFT code (256 atoms): 921 s on 32 vCPUs (AMD EPYC 9755)."]}